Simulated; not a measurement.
{"formula": "Be2Si2AsP3", "space_group": "C2", "property": "point defect", "of": {"defect": "O on P's site", "site": ["P", "2b", 0, 0.2283, 0.5]}, "method": {"name": "r²SCAN supercell at one k-point, searched from several starting structures in PBEsol, corrected for its size, and set against HSE06's band edges", "program": "VASP 6.6.1, with our DFT code for the band edges and the permittivity, and pydefect 0.10.1 for the correction", "known_error": "Twenty donors' levels were 0.15 eV from measured ones on average, but the seven deeper than 0.1 eV were 0.4 off and the worst 1.4; formation energies were 0.5 eV off for Schottky and Frenkel pairs, nearly all in halides, and a like calculation of neutral oxygen vacancies was 0.8 eV off."}, "notes": ["Charges from +1 to −1 were calculated, in a supercell of 48 atoms whose images lie 9.7 Å apart. There, at one mean-value k-point, away from Γ, VASP relaxed twelve defect structures with PBEsol, and then, with r²SCAN, the best at each charge that the defect held. A relaxation stops, often at its first step in the second functional, once it is predicted to gain under 4 meV more in the first or 8 meV in the second, and that gain is counted. One that runs out of steps may have up to 50 meV left. The size correction (after Kumagai and Oba) uses a static permittivity of 9.9 to 10.3 by axis. Of two sites it is on the one that is lowest at a charge of +1, by 0.02 eV in PBEsol. Its other charges were started only there, and on another site its levels may differ.", "O₂ is taken as no richer than at 1000 K and 1 bar, and all else is at 0 K.", "Only the nearest neighbours are listed, so longer bonds may be left out.", "The remaining notes are on the crystal's structure and ground state.", "The gap in r²SCAN is typically 20 to 30% too narrow, by our tests."], "caution": "Some of these results are doubtful; see the notes after them.", "values": {"host_band_gap_eV": 1.68, "stable_charges": [1, 0, -1], "transition_levels": [{"charges": "+1/0", "above_valence_band_eV": 1.12, "below_conduction_band_eV": 0.56}, {"charges": "0/-1", "above_valence_band_eV": 1.37, "below_conduction_band_eV": 0.31}], "formation_energy_with_fermi_level_at_valence_band_top_eV": {"+1": 2.2, "0": 3.31, "-1": 4.68}, "formation_energy_with_fermi_level_in_mid_gap_eV": 3.04, "growth_for_these_energies": {"favours_the_defect": "most", "chemical_potentials_from_elements_at_0_K_eV": {"O": -5.11, "P": -0.41}, "in_equilibrium_with": ["solid BeSiAs₂ from the Materials Project", "solid BeSiP₂ from the Materials Project", "solid SiAs (structure by analogy)", "solid BeO from the Materials Project"]}, "unpaired_electrons": {"+1": 0, "0": 1, "-1": 0}, "capture_of_a_carrier": {"charge_before": 0, "captures": "hole", "zero_phonon_line_eV": 1.12, "relaxation_energy_eV": 0.67, "mean_phonon_energy_meV": 26, "huang_rhys_factor": 26.2, "classical_barrier_to_nonradiative_capture_eV": 0.07, "emission_peak_if_radiative_eV": null, "emission_width_at_300_K_eV": null}}, "structure": {"cell": {"a": 11.519, "b": 5.168, "c": 5.174, "beta": 116.53}, "sites": [["Be", "4c", 0.128, 0, 0.8702], ["Si", "4c", 0.1268, 0.4867, 0.3824], ["As", "2a", 0, 0.761, 0], ["P", "2b", 0, 0.2283, 0.5], ["P", "4c", 0.25, 0.2424, 0.2379]], "relaxed_in": "r²SCAN", "starting_structure": "a calculated one from the Open Quantum Materials Database"}, "ground_state": {"method": "r²SCAN", "program": "our DFT code", "energy_above_hull_meV_per_atom": 4, "magnetic_order": "none"}, "notes_on_the_results": {"notes": ["Aligned by the mean electrostatic potential, HSE06's valence-band top lies 0.31 eV below r²SCAN's, and its conduction-band bottom 0.08 eV above r²SCAN's, whose gap is 1.29 eV with the supercell's settings. Unless it is said below, a deep level stays put while those edges move, so its depth changes by that edge's shift.", "At a charge of +1, it has 2 Si at 1.72 Å, where P had 2 Be at 2.17 Å and 2 Si at 2.25 Å (of which 2 Be are now 2.86 to 2.99 Å away), and lies 0.7 Å off the site. At a charge of 0, with one unpaired electron and 52% of the atoms' spin on one Si, it has 2 Be at 1.70 to 1.77 Å and 1 Si at 1.73 Å, where P had 2 Be at 2.17 Å and 2 Si at 2.25 Å (of which 1 Si is now 2.98 Å away), and lies 0.6 Å off the site. At a charge of −1, it has 2 Be at 1.66 to 1.80 Å and 1 Si at 1.69 Å, where P had 2 Be at 2.17 Å and 2 Si at 2.25 Å (of which 1 Si is now 2.87 Å away), and lies 0.8 Å off the site, and one Be atom has moved 0.8 Å towards the defect's site.", "These energies put the crystal 4 meV per atom above its competing phases of other formulas, which is within the functional's error, so it is taken as level with them, which narrows the chemical potentials' range or fixes them.", "At a charge of 0 the defect can capture a hole from the valence-band top, which frees 1.12 eV. The atoms then move, by 6.9 amu^½ Å in mass-weighted distance, and give 0.67 eV to phonons, so the emission peaks at 0.44 eV. By the forces that set off that motion, the phonons' mean energy is 26 meV, and so the Huang–Rhys factor is 26. That makes the band 0.31 eV wide at half its height in the cold, and 0.46 eV at 300 K. The two states' parabolas cross 0.07 eV up, which is the classical barrier to capture without light. Any error in HSE06's gap passes into these energies. Stiff modes rule the phonons' mean energy, so the Huang–Rhys factor is a lower bound. By these energies so much of what the capture frees goes to phonons that it would hardly give light, so its peak and width are only for information. In our tests in GaN, this method's emission peaks were 0.15 to 0.9 eV too low."]}, "run_times": {"this_property": ["Our DFT code, r²SCAN single point (8 atoms, 75 k-points): 9 s on 4 vCPUs (AMD EPYC).", "Our DFT code, HSE06 single point with band energies (8 atoms, 128 k-points, bands at 1 k-point): 62 s on 16 vCPUs (AMD EPYC).", "Our DFT code, r²SCAN single point with band energies (8 atoms, 128 k-points, bands at 4 k-points): 11 s on 4 vCPUs (AMD EPYC).", "Our DFT code, r²SCAN DFPT Γ-point phonons, permittivity and Born charges with their ground state (8 atoms, 144 k-points, 9×9×9 k-mesh for the density and further k-points of its own for the field's response): 47 s on 16 vCPUs (AMD EPYC).", "pydefect, finite-size charge corrections, 14 runs: 2 to 3 s each on 4 vCPUs (AMD EPYC), summing to 30 s.", "Its runs, timed or not, include those on the perfect crystal, and any on an element, but not those behind its hull of competing phases."]}}